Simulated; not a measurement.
{"formula": "Ca2Mg(PO4)2·2H2O", "space_group": "P-1", "property": "point defect", "of": {"defect": "Ca on Mg's site"}, "method": {"name": "DD-RSH-CAM supercell at one k-point, with the atoms held where r²SCAN left them after a search in PBEsol, and corrected for its size", "program": "VASP 6.6.1, with our DFT code for the band gap and the permittivities, and pydefect 0.10.1 for the correction"}, "notes": ["Charges from +2 to −2 were calculated, in a supercell of 95 atoms whose images lie 10.1 Å apart. There, at one mean-value k-point, away from Γ, VASP relaxed 18 defect structures with PBEsol, and then, with r²SCAN, the best at each charge that the defect held. A relaxation stops, often at its first step in the second functional, once it is predicted to gain under 4 meV more in the first or 8 meV in the second, and that gain is counted. One that runs out of steps may have up to 50 meV left. The size correction (after Kumagai and Oba) uses a static permittivity of 7.0 to 9.0 by axis.", "An electron that might trap itself beside it wasn't sought. This Ca has no valence electron left to give once the defect's charge is 0, so at +2 the further holes are on the host's atoms. Only the nearest neighbours are listed, so longer bonds may be left out.", "In our tests on nine oxides of Zn, Cd or main-group metals, DD-RSH-CAM's gap was always wider than the measured one, by 0.7 eV on average. So this gap may be too wide, and levels may lie nearer one edge or both than is given.", "The remaining notes are on the crystal's structure and ground state.", "The gap in r²SCAN is typically 20 to 30% too narrow, by our tests."], "caution": "Some of these results are doubtful; see the notes after them.", "structure": {"cell": {"a": 5.438, "b": 5.718, "c": 6.779, "alpha": 107.44, "beta": 97.22, "gamma": 108.65}, "sites": [["Ca", "2i", 0.3479, 0.6987, 0.2391], ["Mg", "1a", 0, 0, 0], ["H", "2i", 0.0803, 0.1698, 0.6831], ["H", "2i", 0.1457, 0.1231, 0.3974], ["P", "2i", 0.3359, 0.6658, 0.7559], ["O", "2i", 0.0686, 0.9497, 0.2779], ["O", "2i", 0.1063, 0.666, 0.8719], ["O", "2i", 0.2799, 0.3769, 0.6144], ["O", "2i", 0.3655, 0.8425, 0.6244], ["O", "2i", 0.4038, 0.2543, 0.0713]], "relaxed_in": "r²SCAN", "starting_structure": "a measured one from the Crystallography Open Database"}, "values": {"host_band_gap_eV": 9.91, "stable_charges": null, "transition_levels": [{"charges": "+2/+1", "above_valence_band_eV": null, "below_conduction_band_eV": null}, {"charges": "+1/0", "above_valence_band_eV": null, "below_conduction_band_eV": null}]}, "ground_state": {"method": "r²SCAN", "program": "our DFT code", "energy_above_hull_meV_per_atom": 0, "magnetic_order": "none"}, "notes_on_the_results": {"notes": ["VASP then ran DD-RSH-CAM on five of the defect's structures and on the perfect cell, with the atoms held. Those are the states that were stable in r²SCAN or might become so, and the hybrid hasn't tested any other charge. The valence-band top is the perfect cell's highest level, moved by r²SCAN's step from its k-point to the true top, and the gap of 9.9 eV is DD-RSH-CAM's by our DFT code. DD-RSH-CAM's share of exact exchange falls from 100% at short range to 37% at long range, which is the inverse of the crystal's electronic permittivity, and is half way between at 0.3 Å.", "The study in r²SCAN has these doubts. A hole traps itself beside it by 1.07 eV, and in the perfect crystal by 1.02 eV, so the defect hardly binds it, and the energy and levels at a charge of +1 aren't counted. The hybrid ran only on its structures, so a level beside a charge of +1 isn't settled here either.", "As the Fermi level rises through the gap, the defect's charge seems to go from +2 to +1, then 0. (+2/+1) isn't settled, and came out 1.23 eV above the valence-band top and 8.68 eV below the conduction-band bottom. (+1/0) isn't settled, and came out 1.87 eV above the valence-band top and 8.04 eV below the conduction-band bottom. No negative state was found to be stable in the gap (though the crossing (0/−2) lies only 0.27 eV inside the conduction band).", "Counting from the valence-band top, the study from r²SCAN's energies, in HSE06's gap of 7.5 eV, has (+1/0) at 1.07 eV. That puts (+1/0) 6.41 eV below HSE06's conduction-band bottom. That study's energy at a charge of +1 isn't plain r²SCAN's, whose self-interaction tends to spread a carrier. The trapped hole's energy is taken from its orbital, as calculated in the same structure without that carrier. Not all of that study's levels are settled.", "At a charge of 0, it has 6 O at 2.23 to 2.31 Å and 2 H at 2.68 Å, where Mg had 6 O at 2.00 to 2.14 Å and 2 H at 2.52 Å. At a charge of +1, with one unpaired electron and 79% of the atoms' spin on one O, it has 6 O at 2.22 to 2.32 Å and 1 H at 2.65 Å, where Mg had 6 O at 2.00 to 2.14 Å and 1 H at 2.52 Å. At a charge of +2, it has 6 O at 2.16 to 2.48 Å, where Mg had 6 O at 2.00 to 2.14 Å, and lies 0.3 Å off the site, and one O atom has moved 1.6 Å off its site, and two O have formed a bond of 1.47 Å.", "At a charge of +2, DD-RSH-CAM leaves a force of 2.2 eV/Å, net of any in the perfect cell, on an atom, so that state might gain up to some tenths of an eV by relaxing. With self-interaction taken out, the study in r²SCAN traps a hole 1.07 eV from the valence-band top, at a charge of +1. Methods can differ by half an eV or more on such a carrier, even on one structure."], "on_the_method": {"known_error": "This sort of defect wasn't checked systematically, but donors' levels deeper than 0.1 eV were 0.4 eV from measured ones on average, and anion vacancies' 0.2 eV."}}, "run_times": {"this_property": ["Our DFT code, r²SCAN DFPT permittivity and Born charges with their ground state (19 atoms, 60 k-points, further k-points of its own for the field's response): 14 s on 16 vCPUs (AMD EPYC).", "Our DFT code, RPA@r²SCAN dielectric matrix at one q-point with its ground state (19 atoms, 4 k-points, 771 empty bands, 150 eV screening cutoff): 24 s on 16 vCPUs (Intel Xeon).", "Our DFT code, DD-RSH-CAM single point (19 atoms, 36 k-points): 35 s on 16 vCPUs (Intel Xeon).", "Our DFT code, DD-RSH-CAM's screened stand-in single point with band energies (19 atoms, 36 k-points, bands at 1 k-point): 55 s on 16 vCPUs (Intel Xeon).", "Our DFT code, r²SCAN single point (19 atoms, 60 k-points): 15 s on 4 vCPUs (Intel Xeon).", "Our DFT code, HSE06 single point with band energies (19 atoms, 36 k-points, bands at 1 k-point): 45 s on 16 vCPUs (Intel Xeon).", "Our DFT code, r²SCAN single point with band energies (19 atoms, 120 k-points, bands at 4 k-points): 6 s on 16 vCPUs (Intel Xeon).", "Our DFT code, r²SCAN DFPT Γ-point phonons, permittivity and Born charges with their ground state (19 atoms, 60 k-points, further k-points of its own for the field's response): 32 s on 16 vCPUs (AMD EPYC).", "pydefect, finite-size charge corrections, 26 runs: 2 to 4 s each on 4 vCPUs, summing to 62 s.", "Its runs, timed or not, include those on the perfect crystal, and the semilocal search for the defect's structures."]}}